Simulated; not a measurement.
{"formula": "K5Mn2S6", "space_group": "C2/c", "property": "magnetic ground state among collinear orders", "method": {"name": "r²SCAN+rVV10", "program": "dft", "known_error": "On insulators without a U in our tests, it told rightly whether a magnet has a net moment or is an antiferromagnet in 124 of 135, missed measured ordered moments by 0.4 μB on average, and gave an order to 9 of 22 that really have none. Its competing phases and elements may have used any of our builds. Put on one zero, their energies agreed within 0.13 meV per atom in nine of ten, but about one magnetic run in fifty ended in another state."}, "notes": ["The moments are spins alone, and a site's is that within a sphere whose radius is about 0.4 of its atom's shortest bond.", "A label such as S1 counts that element's sites, in the structure's order."], "caution": "Some of these results are doubtful; see the notes after them.", "values": {"magnetic_order": "antiferromagnetic", "kind_of_order_is_decided_in_this_method": true, "net_moment_μB_per_formula_unit": 0.0, "site_moments_μB": {"Mn": [2.97, -2.97, 2.94, -2.94], "S1": [0.06, -0.06], "S2": [0.03, -0.03], "S3": [0.03, -0.03]}, "list_of_orders": [{"order": "the ground state's order (spins opposed in all of the Mn–Mn pairs at 2.89 Å, none at 6.46 Å, half at 6.63 Å, half at 7.16 Å and 2/5 at 7.18 Å)", "energy_meV_per_magnetic_atom": -69}, {"order": "spins opposed in all of the Mn–Mn pairs at 2.89 Å, all at 6.46 Å, all at 6.63 Å, none at 7.16 Å and none at 7.18 Å", "energy_meV_per_magnetic_atom": -67}, {"order": "spins opposed in all of the Mn–Mn pairs at 2.89 Å, all at 6.46 Å, none at 6.63 Å, none at 7.16 Å and all at 7.18 Å", "energy_meV_per_magnetic_atom": -41}, {"order": "spins opposed in all of the Mn–Mn pairs at 2.89 Å, all at 6.46 Å, all at 6.63 Å, all at 7.16 Å and 1/5 at 7.18 Å", "energy_meV_per_magnetic_atom": -39}, {"order": "parallel spins", "energy_meV_per_magnetic_atom": 0}]}, "structure": {"cell": {"a": 11.967, "b": 7.958, "c": 16.121, "beta": 101.13}, "sites": [["K", "4e", 0, 0.15, 0.25], ["K", "8f", 0.0489, 0.2338, 0.9986], ["K", "8f", 0.1614, 0.383, 0.7235], ["Mn", "8f", 0.2284, 0.368, 0.4307], ["S", "8f", 0.0637, 0.4684, 0.3708], ["S", "8f", 0.148, 0.028, 0.6399], ["S", "8f", 0.2055, 0.0793, 0.4331]], "relaxed_in": "r²SCAN+rVV10", "starting_structure": "a calculated one from the Alexandria database"}, "ground_state": {"method": "r²SCAN+rVV10", "program": "dft", "energy_above_hull_meV_per_atom": 74}, "notes_on_the_results": {"notes": ["By their coarse meshes of k-points, the list's energies can be several meV off.", "Spins are opposed in all of the Mn–Mn pairs at 2.89 Å.", "This is the lowest state found from 25 collinear starts. The list's distances and energies, per Mn, are from rougher runs with fewer k-points, on one structure close to the final one. With the two compared states relaxed and with the full k-points, this state lies 17.6 meV per Mn below parallel spins. The list leaves out further states, from +11.2 up.", "In its magnetic order, a distortion shifts atoms by up to 0.03 Å, which is averaged out in the structure that is given.", "Calculated moments can open a gap as narrow as this crystal's in one that is really a metal, as r²SCAN's do in TaSe₂, though a real gap may also be wider."]}}